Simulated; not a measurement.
{"formula": "Gd2I5", "space_group": "P2_1/m", "property": "Mössbauer parameters", "of": {"nucleus": "155Gd"}, "method": {"name": "r²SCAN+rVV10", "program": "dft", "known_error": "In our tests its isomer shifts missed 17 measured ones by 0.02 mm/s on average, of a range of 0.7."}, "notes": ["The parameters are for atoms at rest. Velocities are for the γ ray of 86.5 keV. The coupling is eQVzz, for the ground level's tabulated quadrupole moment Q of +1270 mb (Stone, IAEA, INDC(NDS)-0833, 2021). A site's number counts its element's sites in the structure's order.", "The isomer shift is against a source in SmPd₃, from the density at the nucleus by a straight line that is fitted to the measured shifts of 17 sites. Thirteen of those sites are in closely related silicides, and none is in an oxide. In our tests on three metals, Vzz was 0.4 to 1.6 times the measured one.", "Spin–orbit coupling is left out, which can move the gradients at and beside Gd and I. In our tests it moved some heavy elements' by next to nothing, and Bi's in Bi₂Se₃ by over half.", "The gradients are those of the magnetic state, whose order, uneven filling of the orbitals or slight distortion can give a site a gradient or an asymmetry that the structure's symmetry forbids.", "The remaining notes are on the crystal's structure and ground state.", "The ground state's two gaps alone don't show whether spin–orbit coupling has inverted the bands.", "With spin–orbit coupling a gap in r²SCAN+rVV10 is usually too narrow, unless the bands are inverted, so it needn't be nearer the real one than the gap without.", "r²SCAN+rVV10 can choose the wrong magnetic order, or give one to a crystal that really has none."], "caution": "The crystal's structure or ground state is in some doubt; see the notes after the results.", "structure": {"cell": {"a": 8.728, "b": 4.204, "c": 14.302, "beta": 91.33}, "sites": [["Gd", "2e", 0.102, 0.25, 0.153], ["Gd", "2e", 0.5891, 0.25, 0.6599], ["I", "2e", 0.1407, 0.25, 0.9254], ["I", "2e", 0.3101, 0.25, 0.4887], ["I", "2e", 0.646, 0.25, 0.2799], ["I", "2e", 0.64, 0.25, 0.8815], ["I", "2e", 0.9485, 0.25, 0.6862]], "relaxed_in": "r²SCAN+rVV10", "starting_structure": "a guess, made by putting other elements into another crystal's structure, and relaxing or resizing it with learned potentials"}, "values": {"sites": {"Gd1": {"isomer_shift_mm_per_s": 0.65, "quadrupole_coupling_mm_per_s": 2.37, "Vzz_1e21_V_per_m2": 5.38, "asymmetry": 0.03, "Vzz_axis": "at 49° to its shortest bond (to I)"}, "Gd2": {"isomer_shift_mm_per_s": 0.64, "quadrupole_coupling_mm_per_s": 3.48, "Vzz_1e21_V_per_m2": 7.91, "asymmetry": 0.42, "Vzz_axis": "towards a neighbouring I"}}, "mean_isomer_shift_mm_per_s": 0.65}, "ground_state": {"method": "r²SCAN+rVV10", "program": "dft", "energy_above_hull_meV_per_atom": 9, "magnetic_order": "ferromagnetic", "kind_of_order_is_decided_in_this_method": false}, "notes_on_the_results": {"notes": ["No hyperfine field is given, since in our tests at Eu and Gd its contact part was 3 to 8 times the whole measured field.", "The remaining notes are on the crystal's structure and ground state.", "The crystal's relaxation moved far from the starting structure.", "The magnetic order is undecided, since the lowest states are too close to rank with confidence.", "In r²SCAN+rVV10, a gap as narrow as this crystal's is often half the real one, or less."]}, "run_times": {"this_property": ["r²SCAN+rVV10 single point with electric field gradients (14 atoms, 96 k-points, spin-polarised): 3.0 min on 16 vCPUs (Intel Xeon)."]}}